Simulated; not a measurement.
{"film": "amorphous Ga–Zn oxide (Ga:Zn = 1:2)", "defect": "one added H", "series": "Added H atoms in amorphous Ga–Zn oxide (Ga:Zn = 1:2), from site to site", "method": "Plane-wave PAW DFT in our DFT code, at the one k-point (¼, ¼, ¼) and at the film's own fixed lattice. r²SCAN found the structures, with the middle of a smooth cutoff at 330 eV in the searches and then at 540 eV. HSE06, DD-PBE0 and HISS are single points at those structures, at 510 eV. DD-PBE0 has 1/ε∞ = 0.302 of exact exchange, by the film's calculated ε∞, and HISS is a double range-separated hybrid. An even number of electrons was relaxed without spin, and then tested for a lower magnetic state in r²SCAN, but in the hybrids only at saddles with a narrow gap. \"HSE06, relaxed\" is no single point, but has each structure converged again in HSE06. At each charge DFT relaxed starting structures about the site, and for a full shell that stayed there a learned potential proposed more. The lowest form at the site was taken, which needn't be the lowest in the cell. Where hops were searched, it then settled, step by step, into any lower minimum that it reaches with its electrons kept, either over less than 0.2 eV or, if that minimum is no hop away, by a way no higher than its lowest hop. Values are for the settled form unless they say otherwise. H was searched throughout one sphere, of radius 3.5 Å about an O, so its forms lie at different places. At +1 it's a hydroxyl. At −1 it was searched as H⁻ on metal, and separately as a hydroxyl beside two electrons that metals trap within 4.2 Å of the H, and a level takes the lower of those in each method unless it says otherwise. That second search mostly began by drawing two metals together as the O between them made way. It had no learned potential, hops or settling, so how fast its form arises is unknown, and charge 0 wasn't started from it. A hop moves an O or H by over 1.5 Å to another site, or changes what an H is bonded to. It keeps any trapped electrons at every minimum and saddle on its way, and in r²SCAN has a barrier back of at least 0.15 eV. Its barrier is r²SCAN's highest saddle over the start, with no zero-point energy or correction for images. Where it has several, those within 0.1 eV of that one were tested too, and some lower ones, as where its prefactor is large. Its rate adds the waiting time over any of them that lengthens the wait by a quarter or more in some method. An untested one may still be the slowest. A rate is along that one way, and counts no time in any minimum but the start. A hop's end may fall further. A single hop may be undone, so these aren't the activation energies of diffusion. Climbing-image nudged elastic bands (NEBs) ran towards the likeliest neighbouring minima. A saddle was sought at each hump, and any that converged was relaxed down both sides, until saddles, or NEBs with no hump, joined the two ends, or a few rounds had run. The lowest hops found are given, with each sort of end in turn. Rates are from harmonic transition-state theory with quantum modes and no thermal expansion, times Skodje and Truhlar's tunnelling factor for a parabolic barrier. A prefactor is one saddle's rate divided by exp(−barrier/kT), so it includes the zero-point energy, which the barrier leaves out. Every method's rate has r²SCAN's prefactor, in which any other mode within 15 cm⁻¹ of zero counts as 15. The modes are the whole cell's, at the lower cutoff. Structures and charges are r²SCAN's. In, Ga and Zn count as bonded to O within 2.65, 2.35 and 2.5 Å, and to H within 2.45, 2.2 and 2.25. A bond to O is broken or made if it passes that by 0.15 Å on both sides. Coordinates are in Å from the O, the vacant site, the H or the middle of two H.", "film's_making": "The film is modelled by 7 cubic, periodic and stoichiometric cells of 156 atoms, with no surface and no hydrogen of their own. A learned potential cooled each from a melt, at 30 K/ps from 1,900 to 700 K, at no pressure. Most compositions were cooled more slowly, but those like this one then tend to crystallise. 1 more of this film's cells was dropped for beginning to crystallise. r²SCAN relaxed the cells to zero pressure, though a cube keeps a shear stress of about 1 GPa, and aged them: it put a vacancy (neutral, and +2) or a proton at each O, or a hydride beside each metal atom, relaxed, undid that and relaxed again, and kept any form that was over 0.04 eV lower with no O–O or metal–metal bond. A wider search can still find lower ones. A sputtered or ALD film isn't made so, and its structure may differ.", "known_errors": "At 34 sites r²SCAN's search was repeated with twice the effort and another seed. Of their 50 lowest barriers, 37 stayed within 0.05 eV. The rest moved by a median of 24%, and three several-fold, mostly as the defect began in another form. At the full cutoff and with opposite finite differences, 12 hops' r²SCAN prefactors moved by 0.08 of a decade (root mean square; 20%), but the harmonic approximation itself wasn't tested. Converged again in cells eight times as large, in r²SCAN at the lower cutoff, 61 barriers moved by 0.10 eV (root mean square; 12% of their mean), and most where the defect rearranges the film widely. Nine more had saddles whose filled level lay over r²SCAN's conduction edge or within 0.3 eV of it, and at least four of those ionised. Even with their electrons kept at the defect, the nine fell by 25% on average (17% in HSE06 at those structures), and two by over 75%. At the same structures, 31 r²SCAN barriers differed in VASP by 0.05 eV (root mean square; 6%). Against the RPA at the same structures, 36 barriers of defects with H were on average 12% lower in r²SCAN, and 7 to 8% in HSE06 and DD-PBE0, while HISS's scattered by 12%. For 24 of bare vacancies, the root mean square difference was 5% in HSE06 and DD-PBE0, 10% in r²SCAN and 14% in HISS. ", "lab_check": "We found no measurement of single hops in a film, or of H⁻'s, so only H⁺'s long-range diffusion was tested. For H⁺ in crystalline In₂O₃, HSE06's diffusivity at 450 °C was 6 times the measured one, within our bar of 30 times, but its activation energy was 44% (0.21 eV) too high, which misses our bar of 25%. In amorphous InGaZnO₄, HSE06's diffusivity (a geometric mean of eight cells) was off from four measured ones by a factor of 12 (from the logarithms' root mean square), within the bar of 30, being about 12 times too low at 100 °C and 19 times too high at 400. Its activation energy was 54% (0.44 eV) over the slope through those four, which misses the bar of 25%, and the other methods' were 46 to 68% over. The search was widened after the first comparison, in which HSE06 had a factor of 14 and 61%. The four are from one study, by way of a later paper's figure, of films rich in H whose ratio we took to be 1:1:1, and don't lie on one line: deuterium's slope up to 200 °C is 0.89 eV, and H's from 300 °C is 1.29. In crystalline ZnO, where we set no bar as measured slopes disagree, HSE06's diffusivity at 300 °C was about 85 times two measured ones, which traps may lower. Models of films' anneals and transistors' drift that were built on like calculations have missed their tests against measurements.", "cell": {"atoms": "Ga24 Zn48 O84", "side_Å": 12.56, "film's_density_g/cm³": 5.14}, "site": "cell 4, site 75, an O that was chosen at random, apart from its cell's others, but its defect then led to a lower form of the cell, in which it needn't be a typical one", "charges": [{"charge": "+1", "start": {"hydrogen_is": "a hydroxyl", "hydrogen": [{"nearest_O_Å": 0.984, "next_O_Å": 1.89, "between_those_O_Å": 2.87, "nearest_O's_metals": "Ga at 1.91 Å (4 O), Zn at 2.02 Å (4 O)", "Bader_charge_e": 0.61}]}, "search": "31 relaxations at neighbouring places, 50 NEBs and 65 saddles", "hops": [{"hop": "the proton moves to another O", "saddles_on_the_way": 2, "H_moves_Å": [1.16], "film's_change": {"furthest_move": "O by 1.39 Å", "move_over_0.5_Å": "7 O and 3 Zn", "bonds_broken": "1 Ga–O and 5 Zn–O", "bonds_made": "5 Zn–O"}, "saddle": {"its_unstable_mode_moves_most": "H", "hydrogen": [{"nearest_O_Å": 1.217, "next_O_Å": 1.22, "between_those_O_Å": 2.33, "nearest_O's_metals": "Zn at 1.89 Å (4 O), Zn at 1.96 Å (4 O), Zn at 2.00 Å (4 O)", "Bader_charge_e": 0.61}], "atoms_within_3.5_Å_of_the_moving_H_xyz": "H 0.00 0.00 0.00; O 0.58 0.88 -0.61; O -0.83 -0.89 -0.04; Zn -0.31 -0.23 -1.97; Zn -2.37 0.49 0.54; Zn 2.45 0.75 -0.39; Zn -0.14 2.67 -0.09; O 1.21 0.61 2.32; Ga -0.59 -2.62 0.68; O -2.05 2.26 -0.30; O -2.24 0.37 2.44; Zn -0.50 0.49 3.28; O 3.15 -1.05 1.00; O 1.32 -0.39 -3.21", "imaginary_wavenumber_cm⁻¹": 909}, "end": {"hydrogen_is": "a hydroxyl", "hydrogen": [{"nearest_O_Å": 0.981, "next_O_Å": 2.09, "between_those_O_Å": 2.98, "nearest_O's_metals": "Zn at 1.97 Å (4 O), Zn at 2.04 Å (4 O), Zn at 2.09 Å (4 O)", "Bader_charge_e": 0.61}]}, "end_over_the_start_eV": {"r²SCAN": 0.34, "HSE06": 0.32, "DD-PBE0": 0.29, "HISS": 0.16, "HSE06, relaxed": 0.3}, "barrier_eV": {"r²SCAN": 0.73, "HSE06": 0.73, "DD-PBE0": 0.71, "HISS": 0.58, "HSE06, relaxed": 0.73}, "barrier's_range_across_methods": {"eV": 0.15, "percent_of_their_mean": 22}, "zero-point_change_eV": -0.04, "rates": {"100 °C": {"prefactor_THz": 7.8, "log10_of_the_rate_per_second": {"r²SCAN": 3.1, "HSE06": 3.0, "DD-PBE0": 3.3, "HISS": 5.1, "HSE06, relaxed": 3.1}, "range_in_decades": 2.1, "H's_rate_over_D's": 4.5}, "250 °C": {"prefactor_THz": 3.4, "log10_of_the_rate_per_second": {"r²SCAN": 5.5, "HSE06": 5.5, "DD-PBE0": 5.7, "HISS": 7.0, "HSE06, relaxed": 5.5}, "range_in_decades": 1.5, "H's_rate_over_D's": 2.9}, "400 °C": {"prefactor_THz": 2.2, "log10_of_the_rate_per_second": {"r²SCAN": 6.9, "HSE06": 6.9, "DD-PBE0": 7.0, "HISS": 8.0, "HSE06, relaxed": 6.9}, "range_in_decades": 1.1, "H's_rate_over_D's": 2.3}}}, {"hop": "the proton moves to another O", "saddles_on_the_way": 3, "at_the_highest": "H turns on its O", "H_moves_Å": [3.8], "film's_change": {"furthest_move": "Zn by 1.22 Å", "move_over_0.5_Å": "3 Zn and 3 O", "bonds_broken": "4 Zn–O", "bonds_made": "4 Zn–O"}, "saddle": {"its_unstable_mode_moves_most": "H", "hydrogen": [{"nearest_O_Å": 0.97, "next_O_Å": 2.44, "between_those_O_Å": 3.15, "nearest_O's_metals": "Zn at 2.05 Å (4 O), Zn at 2.10 Å (4 O), Zn at 2.33 Å (4 O)", "Bader_charge_e": 0.54}], "atoms_within_3.5_Å_of_the_moving_H_xyz": "H 0.00 0.00 0.00; O -0.57 -0.49 0.62; Zn -0.90 -0.69 -1.68; Zn 1.15 -0.52 1.82; O -0.58 1.22 -2.03; O 0.62 -1.86 -1.89; O 2.63 -0.38 0.60; Zn 0.64 2.36 1.33; Zn -1.29 -2.37 0.96; O 1.73 2.42 -0.28; Zn 1.34 1.77 -2.07; O 1.23 1.22 2.66; O -3.07 1.62 -0.05", "imaginary_wavenumber_cm⁻¹": 434}, "end": {"hydrogen_is": "a hydroxyl", "hydrogen": [{"nearest_O_Å": 0.975, "next_O_Å": 2.15, "between_those_O_Å": 3.06, "nearest_O's_metals": "Zn at 2.03 Å (4 O), Zn at 2.04 Å (4 O), Zn at 2.09 Å (4 O)", "Bader_charge_e": 0.59}]}, "end_over_the_start_eV": {"r²SCAN": 0.18, "HSE06": 0.16, "DD-PBE0": 0.14, "HISS": 0.06, "HSE06, relaxed": 0.16}, "barrier_eV": {"r²SCAN": 1.08, "HSE06": 1.08, "DD-PBE0": 1.06, "HISS": 0.97, "HSE06, relaxed": 1.08}, "barrier's_range_across_methods": {"eV": 0.12, "percent_of_their_mean": 11}, "zero-point_change_eV": 0.0, "rates": {"100 °C": {"prefactor_THz": 40.0, "log10_of_the_rate_per_second": {"r²SCAN": -1.0, "HSE06": -1.0, "DD-PBE0": -0.7, "HISS": 0.5, "HSE06, relaxed": -1.0}, "range_in_decades": 1.6, "H's_rate_over_D's": 1.6}, "250 °C": {"prefactor_THz": 43.0, "log10_of_the_rate_per_second": {"r²SCAN": 3.2, "HSE06": 3.2, "DD-PBE0": 3.4, "HISS": 4.3, "HSE06, relaxed": 3.2}, "range_in_decades": 1.1, "H's_rate_over_D's": 1.4}, "400 °C": {"prefactor_THz": 46.0, "log10_of_the_rate_per_second": {"r²SCAN": 5.5, "HSE06": 5.5, "DD-PBE0": 5.7, "HISS": 6.4, "HSE06, relaxed": 5.6}, "range_in_decades": 0.9, "H's_rate_over_D's": 1.4}}}, {"hop": "the proton moves to another O", "saddles_on_the_way": 3, "H_moves_Å": [4.33], "film's_change": {"furthest_move": "Zn by 1.09 Å", "move_over_0.5_Å": "3 Zn, 1 Ga and 4 O", "bonds_broken": "1 Ga–O and 5 Zn–O", "bonds_made": "1 Ga–O and 5 Zn–O"}, "saddle": {"its_unstable_mode_moves_most": "H", "hydrogen": [{"nearest_O_Å": 0.973, "next_O_Å": 2.11, "between_those_O_Å": 2.89, "nearest_O's_metals": "Ga at 1.90 Å (4 O), Ga at 1.94 Å (4 O)", "Bader_charge_e": 0.6}], "atoms_within_3.5_Å_of_the_moving_H_xyz": "H 0.00 0.00 0.00; O 0.12 -0.33 -0.91; O -0.42 -0.87 1.88; Ga -1.56 -1.22 -1.29; Ga 0.98 1.04 -1.91; O -1.73 1.55 0.57; Ga 1.38 -0.39 2.07; Ga -2.11 0.00 1.38; O 2.37 -1.20 0.76; O 1.69 1.42 2.12; O -2.92 -0.97 -0.08; O 1.85 2.37 -0.93; O -0.46 2.02 -2.47; Zn 1.62 -2.84 0.29; Zn -2.06 2.32 -1.07", "imaginary_wavenumber_cm⁻¹": 250}, "end": {"hydrogen_is": "a hydroxyl", "hydrogen": [{"nearest_O_Å": 0.994, "next_O_Å": 1.7, "between_those_O_Å": 2.67, "nearest_O's_metals": "Ga at 1.89 Å (4 O), Ga at 1.93 Å (4 O)", "Bader_charge_e": 0.63}]}, "end_over_the_start_eV": {"r²SCAN": 0.66, "HSE06": 0.65, "DD-PBE0": 0.64, "HISS": 0.61, "HSE06, relaxed": 0.64}, "barrier_eV": {"r²SCAN": 1.28, "HSE06": 1.28, "DD-PBE0": 1.26, "HISS": 1.21, "HSE06, relaxed": 1.28}, "barrier's_range_across_methods": {"eV": 0.07, "percent_of_their_mean": 6}, "zero-point_change_eV": 0.01, "rates": {"100 °C": {"prefactor_THz": 1.7, "log10_of_the_rate_per_second": {"r²SCAN": -5.1, "HSE06": -5.1, "DD-PBE0": -4.8, "HISS": -4.2, "HSE06, relaxed": -5.1}, "range_in_decades": 0.9, "H's_rate_over_D's": 1.2}, "250 °C": {"prefactor_THz": 2.0, "log10_of_the_rate_per_second": {"r²SCAN": -0.1, "HSE06": -0.1, "DD-PBE0": 0.1, "HISS": 0.6, "HSE06, relaxed": -0.1}, "range_in_decades": 0.7, "H's_rate_over_D's": 1.2}, "400 °C": {"prefactor_THz": 2.2, "log10_of_the_rate_per_second": {"r²SCAN": 2.7, "HSE06": 2.7, "DD-PBE0": 2.9, "HISS": 3.2, "HSE06, relaxed": 2.7}, "range_in_decades": 0.5, "H's_rate_over_D's": 1.2}}}]}, {"charge": "−1", "start": {"hydrogen_is": "H on metal", "hydrogen": [{"nearest_O_Å": 2.495, "its_metals": "Zn at 1.70 Å (3 O), Ga at 1.72 Å (4 O)", "Bader_charge_e": -0.47}]}, "search": "22 relaxations at neighbouring places, 13 NEBs and 19 saddles, after pooling with another search in this cell", "ionising": "It can give electrons to the conduction band, as it becomes a hydroxyl. In r²SCAN the lowest such way found has its top 1.59 eV over the start. That is only an upper bound, and has no rate, since the band lies well over its true edge at this k-point.", "hops": [{"hop": "H moves among the metals", "saddles_on_the_way": 2, "H_moves_Å": [1.71], "film's_change": {"furthest_move": "O by 1.13 Å", "move_over_0.5_Å": "2 O and 2 Zn", "bonds_broken": "2 Zn–O", "bonds_made": "5 Zn–O"}, "saddle": {"its_unstable_mode_moves_most": "O", "hydrogen": [{"nearest_O_Å": 2.521, "its_metals": "Zn at 1.74 Å (4 O), Zn at 1.81 Å (4 O)", "Bader_charge_e": -0.47}], "moving_O's_metals": "Ga at 1.80 Å (4 O), Zn at 1.97 Å (4 O), Zn at 2.22 Å (4 O)", "atoms_within_3.5_Å_of_the_moving_O_xyz": "O 0.00 0.00 0.00; Ga 0.94 -0.95 1.21; Zn 0.07 -0.24 -1.96; Zn 0.78 2.02 -0.48; Zn -1.30 -2.27 -0.11; H 0.71 1.45 -2.12; O -0.20 -2.27 -1.71; O -0.37 -0.97 2.66; O -0.48 2.73 0.79; O 1.97 -2.26 0.28; Zn -2.15 2.21 0.12; O 2.29 -0.51 -2.25; O 2.17 -0.40 2.52; O -2.95 -1.47 -0.59; O -1.71 -0.11 -2.90; Zn -2.16 -0.22 2.65", "imaginary_wavenumber_cm⁻¹": 79}, "end": {"hydrogen_is": "H on metal", "hydrogen": [{"nearest_O_Å": 2.554, "its_metals": "Zn at 1.65 Å (3 O), Zn at 1.70 Å (4 O)", "Bader_charge_e": -0.43}]}, "end_over_the_start_eV": {"r²SCAN": 0.43, "HSE06": 0.5, "DD-PBE0": 0.48, "HISS": 0.5, "HSE06, relaxed": 0.5}, "barrier_eV": {"r²SCAN": 0.7, "HSE06": 0.77, "DD-PBE0": 0.78, "HISS": 0.86, "HSE06, relaxed": 0.77}, "barrier's_range_across_methods": {"eV": 0.16, "percent_of_their_mean": 21}, "zero-point_change_eV": -0.07, "rates": {"100 °C": {"prefactor_THz": 450.0, "log10_of_the_rate_per_second": {"r²SCAN": 5.2, "HSE06": 4.2, "DD-PBE0": 4.1, "HISS": 3.0, "HSE06, relaxed": 4.2}, "range_in_decades": 2.2, "H's_rate_over_D's": 1.3}, "250 °C": {"prefactor_THz": 340.0, "log10_of_the_rate_per_second": {"r²SCAN": 7.8, "HSE06": 7.1, "DD-PBE0": 7.0, "HISS": 6.2, "HSE06, relaxed": 7.1}, "range_in_decades": 1.5, "H's_rate_over_D's": 1.2}, "400 °C": {"prefactor_THz": 300.0, "log10_of_the_rate_per_second": {"r²SCAN": 9.2, "HSE06": 8.7, "DD-PBE0": 8.6, "HISS": 8.0, "HSE06, relaxed": 8.7}, "range_in_decades": 1.2, "H's_rate_over_D's": 1.1}}}, {"hop": "H moves among the metals", "saddles_on_the_way": 3, "H_moves_Å": [3.25], "film's_change": {"furthest_move": "Zn by 1.43 Å", "move_over_0.5_Å": "6 Zn and 4 O", "bonds_broken": "4 Zn–O", "bonds_made": "1 Ga–O and 6 Zn–O"}, "saddle": {"its_unstable_mode_moves_most": "H", "hydrogen": [{"nearest_O_Å": 2.407, "its_metals": "Zn at 1.67 Å (4 O), Zn at 1.85 Å (4 O)", "Bader_charge_e": -0.45}], "atoms_within_3.5_Å_of_the_moving_H_xyz": "H 0.00 0.00 0.00; Zn -0.16 -1.63 0.31; Zn 0.57 0.65 1.64; O 0.03 2.39 0.31; O 0.66 -1.30 2.08; O 1.86 -1.92 -0.35; Zn 2.42 -0.38 -1.35; O -2.08 -1.83 -0.79; Ga 1.62 2.48 -0.55; O -0.48 -0.37 -3.09; O -0.79 1.12 2.96; Ga -1.64 2.79 -0.38; Ga -0.65 1.42 -2.87; O -2.15 1.66 -1.83; O 2.44 1.18 2.03; O 3.02 1.32 -0.86; Zn -2.50 0.83 2.18; O 0.92 2.39 -2.38", "imaginary_wavenumber_cm⁻¹": 97}, "end": {"hydrogen_is": "H on metal", "hydrogen": [{"nearest_O_Å": 2.567, "its_metals": "Zn at 1.65 Å (4 O), Zn at 1.74 Å (4 O)", "Bader_charge_e": -0.46}]}, "end_over_the_start_eV": {"r²SCAN": 0.3, "HSE06": 0.3, "DD-PBE0": 0.29, "HISS": 0.21, "HSE06, relaxed": 0.3}, "barrier_eV": {"r²SCAN": 0.84, "HSE06": 0.88, "DD-PBE0": 0.89, "HISS": 0.86, "HSE06, relaxed": 0.88}, "barrier's_range_across_methods": {"eV": 0.04, "percent_of_their_mean": 5}, "zero-point_change_eV": -0.03, "rates": {"100 °C": {"prefactor_THz": 2.2, "log10_of_the_rate_per_second": {"r²SCAN": 1.0, "HSE06": 0.4, "DD-PBE0": 0.4, "HISS": 0.7, "HSE06, relaxed": 0.4}, "range_in_decades": 0.6, "H's_rate_over_D's": 1.2}, "250 °C": {"prefactor_THz": 1.9, "log10_of_the_rate_per_second": {"r²SCAN": 4.2, "HSE06": 3.8, "DD-PBE0": 3.7, "HISS": 4.0, "HSE06, relaxed": 3.8}, "range_in_decades": 0.4, "H's_rate_over_D's": 1.1}, "400 °C": {"prefactor_THz": 1.8, "log10_of_the_rate_per_second": {"r²SCAN": 5.9, "HSE06": 5.6, "DD-PBE0": 5.6, "HISS": 5.8, "HSE06, relaxed": 5.6}, "range_in_decades": 0.3, "H's_rate_over_D's": 1.1}}}, {"hop": "from H on metal to a hydroxyl", "saddles_on_the_way": 1, "H_moves_Å": [1.46], "film's_change": {"furthest_move": "Zn by 0.49 Å", "bonds_made": "1 Zn–O"}, "saddle": {"its_unstable_mode_moves_most": "H", "hydrogen": [{"nearest_O_Å": 1.295, "next_O_Å": 2.5, "between_those_O_Å": 2.73, "nearest_O's_metals": "Ga at 1.92 Å (4 O), Ga at 2.00 Å (4 O), Zn at 2.21 Å (4 O)", "Bader_charge_e": 0.06}], "atoms_within_3.5_Å_of_the_moving_H_xyz": "H 0.00 0.00 0.00; O -0.11 0.93 0.90; Ga -0.63 0.13 -1.83; Zn 1.58 -1.09 -0.70; Ga 1.51 1.63 0.17; O 0.76 1.83 -1.53; Ga -1.89 1.68 0.35; O -2.39 0.54 -1.06; Zn 0.39 -0.21 2.72; O 2.77 0.29 0.06; Zn -0.55 -2.83 0.89; O 1.49 -2.76 0.47; O -0.96 -1.47 -2.78; O -2.23 -2.48 -0.02; O -0.22 -2.07 2.63", "imaginary_wavenumber_cm⁻¹": 1283}, "end": {"hydrogen_is": "a hydroxyl", "hydrogen": [{"nearest_O_Å": 0.998, "next_O_Å": 2.7, "between_those_O_Å": 3.07, "nearest_O's_metals": "Ga at 1.96 Å (4 O), Ga at 2.05 Å (4 O), Zn at 2.47 Å (4 O)", "Bader_charge_e": 0.49}], "trapped_electrons": {"of_the_highest_filled_level": "Ga with 3 O has 17% (and gains 0.69 e), Zn with 3 O has 15% (and gains 0.35 e)", "closest_of_those_metals": "Ga–Zn at 2.64 Å, against 3.87 in the perfect film"}}, "end_over_the_start_eV": {"r²SCAN": 1.11, "HSE06": 1.07, "DD-PBE0": 1.12, "HISS": 1.21, "HSE06, relaxed": 1.07}, "barrier_eV": {"r²SCAN": 1.39, "HSE06": 1.42, "DD-PBE0": 1.49, "HISS": 1.63, "HSE06, relaxed": 1.42}, "barrier's_range_across_methods": {"eV": 0.24, "percent_of_their_mean": 16}, "zero-point_change_eV": -0.07, "rates": {"100 °C": {"prefactor_THz": 140.0, "log10_of_the_rate_per_second": {"r²SCAN": -4.7, "HSE06": -5.1, "DD-PBE0": -5.9, "HISS": -7.9, "HSE06, relaxed": -5.1}, "range_in_decades": 3.2, "H's_rate_over_D's": 3.4}, "250 °C": {"prefactor_THz": 53.0, "log10_of_the_rate_per_second": {"r²SCAN": 0.3, "HSE06": 0.0, "DD-PBE0": -0.6, "HISS": -2.0, "HSE06, relaxed": 0.0}, "range_in_decades": 2.3, "H's_rate_over_D's": 2.2}, "400 °C": {"prefactor_THz": 36.0, "log10_of_the_rate_per_second": {"r²SCAN": 3.1, "HSE06": 2.9, "DD-PBE0": 2.4, "HISS": 1.3, "HSE06, relaxed": 2.9}, "range_in_decades": 1.8, "H's_rate_over_D's": 1.8}}}]}], "note_on_the_runs": "A run of rough relaxations has up to four, with the time of all and the steps of the longest.", "run_times": ["rough r²SCAN relaxations of a search, in our DFT code, 38 runs (157 atoms): 139 to 1,207 s each on 4 vCPUs (AMD EPYC, Intel Xeon).", "rough r²SCAN bands, with their saddles and descents, in our DFT code, 55 runs (157 atoms): 144 to 7,227 s each on 4 vCPUs (AMD EPYC, Intel Xeon).", "rough r²SCAN bands, with their saddles and descents, in our DFT code, 71 runs (157 atoms): 265 to 2,407 s each on 8 vCPUs (AMD EPYC, AMD EPYC 9755, Intel Xeon).", "rough r²SCAN bands, with their saddles and descents, in our DFT code, 8 runs (157 atoms): 24 to 64 s each on one H100.", "r²SCAN saddle search and single point, in our DFT code, 3 runs (157 atoms): 14 to 19 s each on one H100.", "single points in HSE06, DD-PBE0, HISS, with the search for lower states, in our DFT code, 12 runs (157 atoms): 35 to 51 s each on one H100.", "HSE06 saddle search and single point, in our DFT code, 6 runs (157 atoms): 23 to 30 s each on one H100.", "r²SCAN relaxation and single point, in our DFT code, 4 runs (157 atoms): 12 to 14 s each on one H100.", "HSE06 relaxation and single point, in our DFT code, 6 runs (157 atoms): 20 to 31 s each on one H100.", "the whole cell's rough r²SCAN force constants, by finite differences, in our DFT code, 8 runs (157 atoms): 144 to 187 s each on one H100.", "a rough r²SCAN saddle and its descents, in our DFT code, 3 runs (157 atoms): 368 to 664 s each on 4 vCPUs (AMD EPYC 9755, Intel Xeon).", "r²SCAN saddle search and single point, in our DFT code, 4 runs (157 atoms): 345 to 609 s each on 8 vCPUs (AMD EPYC 9755, Intel Xeon).", "r²SCAN relaxation and single point, in our DFT code, 2 runs (157 atoms): 269 to 316 s each on 8 vCPUs (AMD EPYC 9755, Intel Xeon)."]}